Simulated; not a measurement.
{"formula": "Pd2Au5Zn5", "space_group": "C2/m", "property": "plasma frequency and Fermi velocity", "method": {"name": "r²SCAN", "program": "The DFT code and BoltzTraP2 26.3.1", "known_error": "In our tests on 28 metals, its plasma frequencies missed the measured ones by 13% in the median and were mostly too high, most of all in the magnets Fe and FeSn, at 1.7 and 2.6 times the measured."}, "notes": ["BoltzTraP2 interpolated the bands from 2342 irreducible k-points. The sums over the Fermi surface are at 300 K, without spin–orbit coupling. The plasma frequency is Drude's, unscreened. All electrons are taken to have one mean free path λ, which isn't calculated. Correlations that make electrons heavier are left out."], "structure": {"cell": {"a": 7.352, "b": 4.466, "c": 11.86, "beta": 100.08}, "sites": [["Pd", "4i", 0.4666, 0, 0.285], ["Au", "2a", 0, 0, 0], ["Au", "4i", 0.1725, 0, 0.5803], ["Au", "4i", 0.2399, 0, 0.8353], ["Zn", "2d", 0, 0.5, 0.5], ["Zn", "4i", 0.1337, 0, 0.312], ["Zn", "4i", 0.3655, 0, 0.069]], "relaxed_in": "r²SCAN", "starting_structure": "a calculated one from the Alexandria database"}, "values": {"plasma_frequency_eV": 6.75, "rms_fermi_velocity_1e5_m_per_s": 10.3, "resistivity_times_mean_free_path_1e-16_ohm_m2": 11.7, "lowest_plasma_frequency_eV": 5.99, "highest_plasma_frequency_eV": 7.59, "resistivity_times_mean_free_path_along_best_axis_1e-16_ohm_m2": 9.49, "resistivity_times_mean_free_path_along_worst_axis_1e-16_ohm_m2": 14.4}, "ground_state": {"method": "r²SCAN", "program": "dft", "energy_above_hull_meV_per_atom": 73, "magnetic_order": "none"}, "notes_on_the_results": {"notes": ["The plasma frequency is 7.59 eV along b, 6.59 at 24° from a and 5.99 along [101], with a root mean square of 6.75. On their own k-mesh, these sums have 0.26 states per eV and atom at the Fermi level.", "The resistivity times λ is 9.49 × 10⁻¹⁶ Ω m² along b, 12.1 at 24° from a and 14.4 along [101], with a harmonic mean of 11.7."]}, "run_times": {"this_property": ["r²SCAN single point with band energies, 9 runs (12 atoms, 243 k-points): from 16 s (bands at 107 k-points) to 62 s (bands at 320 k-points) on 16 vCPUs, summing to 6.3 min.", "BoltzTraP2, band interpolation and Boltzmann transport, 4 runs (12 atoms, 7 bands): from 11 s (304 irreducible k-points) to 29 s (2,342 irreducible k-points) on 4 vCPUs (AMD EPYC), summing to 63 s.", "Together these used 1.7 vCPU-hours."]}}